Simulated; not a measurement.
{"formula": "LaF3", "space_group": "Pmmn", "property": "Bader charges", "method": {"name": "r²SCAN, with Bader's analysis of the density", "program": "our DFT code", "known_error": "In our tests on over 100 crystals, our DFT code's and VASP's mean charges of an element differed by 0.01 e in the median, and by about 0.3 e at most, in perchlorates, where our DFT code's match a calculation with all the electrons."}, "notes": ["A Bader charge is not an oxidation state: in a salt it's usually smaller, and in an alloy it also counts how the atoms share the space.", "Our own script averages the atoms' charges, and gives any maximum of the density on a bond between two like atoms of a non-metal or metalloid to those atoms.", "The remaining notes are on the crystal's structure and ground state.", "The gap of a halide in r²SCAN is typically 25 to 35% too narrow, by our tests."], "caution": "The crystal's structure or ground state is in some doubt; see the notes after the results.", "structure": {"origin_choice": 2, "cell": {"a": 4.149, "b": 5.262, "c": 4.642}, "sites": [["La", "2a", 0.25, 0.25, 0.224], ["F", "2b", 0.25, 0.75, 0.116], ["F", "4e", 0.25, 0.0031, 0.6715]], "relaxed_in": "r²SCAN", "starting_structure": "a calculated one from the Materials Project"}, "values": {"mean_charges_e": {"La": 2.4, "F": -0.8}, "mean_basin_volumes_Å3": {"La": 16.8, "F": 11.3}}, "ground_state": {"method": "r²SCAN", "program": "our DFT code", "energy_above_hull_meV_per_atom": 95, "magnetic_order": "none"}, "notes_on_the_results": {"notes": ["The remaining notes are on the crystal's structure and ground state.", "The crystal lies 95 meV per atom above another structure of this formula, a measured one (COD 9017319) in space group P-3c1."]}, "run_times": {"this_property": ["Our DFT code, r²SCAN single point with Bader charges (8 atoms, 360 k-points): 10 s on 4 vCPUs (AMD EPYC)."]}}